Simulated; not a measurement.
{"formula": "Mg3Cd", "space_group": "P6_3/mmc", "property": "sound speeds, the Debye temperature, and rough estimates of the thermal conductivity", "method": {"name": "Christoffel's equation for sound, starting from the crystal as relaxed in r²SCAN+rVV10", "program": "dft", "run_in": "r²SCAN+rVV10", "by_quantity": ["Debye temperature, longitudinal speed of sound, transverse speed of sound: r²SCAN+rVV10, from the elastic constants"], "in_general": "The elastic constants, from strained cells in the ground state's own method, give the speeds and the Debye temperature. Cahill's model gives the conductivity of a glass, and Slack's formula a rough one for the crystal, with no scattering calculated and the anharmonicity guessed from Poisson's ratio. In our test on 51 measured crystals, with r²SCAN's elastic constants, Slack's was typically off by a factor of 2.6, either way. The ground state's own program gives the stresses. Our own scripts fit the elastic constants to them, and apply the published formulas."}, "structure": {"cell": {"a": 6.274, "c": 4.964}, "sites": [["Mg", "6h", 0.8314, 0.6628, 0.25], ["Cd", "2c", "1/3", "2/3", 0.25]], "relaxed_in": "r²SCAN+rVV10", "starting_structure": "a calculated one from the Materials Project"}, "values": {"longitudinal_sound_speed_of_a_polycrystal_in_km/s": 4.75, "shear_sound_speed_of_a_polycrystal_in_km/s": 2.7, "Debye_mean_of_the_sound_speeds_in_km/s": 2.99, "highest_sound_speed_in_any_direction_in_km/s": 4.96, "lowest_sound_speed_in_any_direction_in_km/s": 2.42, "acoustic_impedance_of_a_polycrystal_in_MRayl": 17.3, "Debye_temperature_from_the_elastic_constants_in_K": 322, "least_lattice_thermal_conductivity_at_300_K_by_Cahill's_model_in_W/(m_K)": 0.69, "lattice_thermal_conductivity_at_300_K_by_Slack's_formula_in_W/(m_K)": null}, "notes_on_the_results": {"notes": ["Sound, from the elastic constants by the DFT code's r²SCAN+rVV10: in a polycrystal 4.75 km/s lengthwise and 2.70 in shear, from a bulk modulus of 46.7 GPa, a shear modulus of 26.5 GPa and a density of 3.64 g/cm³. Its acoustic impedance is 17.3 MRayl.", "The three waves' speeds in km/s are 4.58, 2.93 and 2.42 along a; 4.96, 2.93 and 2.93 along c. Over all directions they range from 2.42 to 4.96.", "Debye temperature: 322 K, from a mean speed of 2.99 km/s, which is over the single crystal's directions and weights the slowest waves most.", "Cahill's model gives 0.69 W/(m K) at 300 K for the conductivity that its lattice would have as a glass, which is roughly the least that it could have.", "In r²SCAN+rVV10 it is a metal, whose electrons carry and scatter heat, so Slack's estimate is left out."]}, "run_times": {"this_calculation": ["r²SCAN+rVV10 relaxation in a fixed cell for the elastic constants, 4 runs (8 atoms, 1,694 k-points): from 15 s (2 steps) to 2.2 min (4 steps) on 16 vCPUs, summing to 3.5 min."]}}